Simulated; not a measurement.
{"formula": "LaNiIn4", "space_group": "Pmma", "property": "plasma frequency and Fermi velocity", "method": {"name": "r²SCAN", "program": "The DFT code and BoltzTraP2 26.3.1", "known_error": "In our tests on 28 metals, its plasma frequencies missed the measured ones by 13% in the median and were mostly too high, most of all in the magnets Fe and FeSn, at 1.7 and 2.6 times the measured."}, "notes": ["BoltzTraP2 interpolated the bands from 2232 irreducible k-points. The sums over the Fermi surface are at 300 K, without spin–orbit coupling. The plasma frequency is Drude's, unscreened. All electrons are taken to have one mean free path λ, which isn't calculated. Correlations that make electrons heavier are left out."], "values": {"plasma_frequency_eV": 3.11, "rms_fermi_velocity_1e5_m_per_s": 3.76, "resistivity_times_mean_free_path_1e-16_ohm_m2": 21.1, "lowest_plasma_frequency_eV": 2.4, "highest_plasma_frequency_eV": 3.57, "resistivity_times_mean_free_path_along_best_axis_1e-16_ohm_m2": 16.3, "resistivity_times_mean_free_path_along_worst_axis_1e-16_ohm_m2": 34.3}, "structure": {"cell": {"a": 8.481, "b": 4.356, "c": 7.514}, "sites": [["La", "2e", 0.25, 0, 0.3807], ["Ni", "2e", 0.25, 0, 0.8086], ["In", "2a", 0, 0, 0], ["In", "2f", 0.25, 0.5, 0.0555], ["In", "4j", 0.0744, 0.5, 0.6859]], "relaxed_in": "r²SCAN", "starting_structure": "a guess, made by putting other elements into a structure that a learned potential had relaxed, and scaling its cell"}, "ground_state": {"method": "r²SCAN", "program": "dft", "energy_above_hull_meV_per_atom": 99, "magnetic_order": "none"}, "notes_on_the_results": {"notes": ["The plasma frequency is 3.57 eV along a, 3.25 along b and 2.40 along c, with a root mean square of 3.11. On their own k-mesh, these sums have 0.61 states per eV and atom at the Fermi level.", "The resistivity times λ is 16.3 × 10⁻¹⁶ Ω m² along a, 19.3 along b and 34.3 along c, with a harmonic mean of 21.1.", "The remaining notes are on the crystal's structure and ground state.", "The crystal lies 99 meV per atom above another structure of this formula, a measured one (COD 1536387) in space group Cmcm."]}, "run_times": {"this_property": ["r²SCAN single point with band energies, 10 runs (12 atoms, 168 k-points): from 11 s (bands at 60 k-points) to 50 s (bands at 858 k-points) on 16 vCPUs, summing to 4.8 min.", "BoltzTraP2, band interpolation and Boltzmann transport, 5 runs (12 atoms): from 3 s (7 bands, 60 irreducible k-points) to 36 s (8 bands, 2,232 irreducible k-points) on 4 vCPUs (AMD EPYC), summing to 55 s.", "Together these used 80 vCPU-minutes."]}}